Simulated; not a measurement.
{"material": "amorphous La₂Hf₂O₇", "defect": "interstitial Li", "method": "These results are calculated by density functional theory, in the hybrid HSE06 unless a key names another functional. The film is modelled by 6 periodic cells, with no surface, which were chosen from 8 for a low energy and a wide gap. First the learned potential PET-MAD-S 1.6 quenched them from the melt at about 80 K/ps, with springs to keep hot anions from pairing. r²SCAN then aged each by keeping whichever of over 100 local disturbances lowered it, and r²SCAN+rVV10 relaxed it to zero stress. Plain r²SCAN then relaxed its atoms once more. Each site is a random hollow of a cell. The film only relaxes about the defect, and isn't melted or annealed with it, so an impurity that was there during growth may be bonded otherwise. The search can move the defect by a bond or more, and to another place at each charge. Our plane-wave PAW DFT code relaxed each charge at fixed volume and spin, first in r²SCAN (500 eV) from distorted starts and from the neighbouring charges' structures, and then in HSE06 (450 eV) from the best of those, at Γ. Spin–orbit coupling and zero-point motion are left out. Charged cells have Kumagai and Oba's correction, and vertical levels that of Gake et al., both in our own code, with the film's dielectric constants from perturbation theory in r²SCAN, at Γ in one to three of its cells.", "known_error": "In our tests, mostly on vacancies, H and main-group guests in oxides and nitrides, a site's thermodynamic level in HSE06 moved by 0.05 eV in VASP at the same structures (root mean square), by 0.2 in a cell four times as large, and by 0.2 with 60% more starts, which moved a mean of six sites by 0.1. Most hardly moved, and a few by 1 eV or more. Those starts moved HSE06's vertical levels by 0.4 eV, and formation energies in both HSE06 and r²SCAN by 0.2, apart from two sites in Si₃N₄. Where we compared them, HSE06's gaps of such cells lay from about 1.5 eV under measured ones (SiO₂ and AlN) to about 1 over (Nb₂O₅), so whether a level near an edge is in a real film's gap isn't settled.", "check_against_measurements": "In HSE06, eleven vertical levels in amorphous oxides were 0.9 eV from measured absorption, photoemission and detrapping energies (root mean square), which misses our bar of 0.6, though an absorption also has the attraction that these leave out. The error in a change was 1.2 eV, against 2.1 for predicting none. HSE06's thermodynamic levels in two silicate glasses failed against redox potentials in melts: under 80% of pairs were in order, and changes were worse than predicting none. A melt compensates each charge and these cells don't, and the errors follow the defect's charge, by about 1 eV for each unit.", "definitions": "A level is the Fermi level at which two relaxed charges are equal in energy, whatever barrier lies between them. A vertical level keeps the atoms of its first charge, and has no attraction between electron and hole. Each method's edges are its own highest filled and lowest empty levels of the same cell with nothing added. They can be tail states, and they and the film's own traps can lie on the miscoordinated atoms that a fast quench leaves. U is the level at which a charge gains an electron less that at which it loses one. It is given only at sites where every carrier is on or beside the defect, and the spin on the Li changes in both steps with no bond between anions made or broken, so its mean needn't be the difference of the mean levels. A carrier counts as spread if under about half of it lies in a sphere of 15 atoms' volume. So small a cell can't hold a shallow, hydrogen-like state. A state with no unpaired electron is spin-restricted. Each method has its own state of each charge, which is the lowest that it found, except that one with a spread carrier has to be 0.7 eV lower to count, and one with a carrier trapped elsewhere 0.5 eV. Charges that weren't tried can be lower, as the film itself can trap further carriers. A bond is any contact within 0.45 Å of the covalent radii's sum that no third atom bridges at over 80°. Formation energies have the Fermi level at the method's own valence edge, and exchange atoms with bcc Li. They leave out what the glass itself gained, where undoing the defect shows a gain. If the Li held all the change, its formal valence would be the charge. An atom's spin or share is that in its Voronoi cell.", "charges_tried": ["+1", "0"], "site": "2 of 6", "place_angstrom": [4.83, -0.04, 8.71], "the_host_cells_atoms_by_number_of_bonds_in_r2scan": {"Hf": {"5": 1, "6": 17, "7": 2}, "La": {"6": 1, "7": 10, "8": 9}, "O": {"3": 13, "4": 55, "5": 2}}, "structure_before_relaxing_made_from_the_r2scan_host": {"lattice_angstrom": [[11.857, -0.414, -0.099], [-0.416, 11.596, -0.217], [-0.102, -0.222, 11.508]], "positions_angstrom": {"Hf1": [1.47, 8.93, 4.31], "Hf2": [7.55, 11.41, 9.26], "Hf3": [2.29, 0.39, 5.08], "Hf4": [8.25, 9.56, 6.83], "Hf5": [4.91, 8.23, 5.99], "Hf6": [11.11, 3.63, 7.07], "Hf7": [2.68, 2.45, 7.59], "Hf8": [8.72, 3.78, 10.34], "Hf9": [5.84, 8.78, 2.05], "Hf10": [3.91, 6.33, 3.32], "Hf11": [2.47, 0.66, 10.66], "Hf12": [2.04, 5.89, 6.21], "Hf13": [1.35, 3.38, 4.1], "Hf14": [3.97, 5.89, 11.33], "Hf15": [1.48, 6.65, 9.42], "Hf16": [10.89, 9.5, 9.53], "Hf17": [10.26, 7.0, 11.41], "Hf18": [7.69, -0.51, 4.3], "Hf19": [4.22, 3.43, 1.7], "Hf20": [9.77, 8.72, 3.21], "La21": [5.21, -0.06, 6.84], "La22": [10.74, 7.18, 7.08], "La23": [10.96, 1.38, 10.07], "La24": [7.7, 6.03, 5.31], "La25": [7.95, 2.4, 7.23], "La26": [4.32, 0.1, 2.28], "La27": [1.73, 8.95, 0.97], "La28": [7.31, 5.66, 1.47], "La29": [10.96, 5.64, 3.89], "La30": [11.07, 0.12, 6.3], "La31": [4.85, 9.31, 10.22], "La32": [5.19, 2.8, 4.82], "La33": [0.51, 0.69, 2.02], "La34": [8.5, 10.74, 0.86], "La35": [9.25, 2.46, 13.62], "La36": [2.11, 9.68, 7.72], "La37": [7.42, 7.18, 9.24], "La38": [0.96, 4.46, 0.63], "La39": [5.74, 2.06, 10.44], "La40": [5.1, 4.9, 7.87], "O41": [9.47, 7.31, 1.72], "O42": [0.18, 6.56, 11.34], "O43": [2.83, 4.45, 7.37], "O44": [2.36, 5.15, 4.14], "O45": [7.68, 3.36, 12.08], "O46": [3.18, 9.29, 5.47], "O47": [6.01, 6.85, 7.01], "O48": [8.44, 7.58, 7.09], "O49": [0.46, 4.56, 5.57], "O50": [6.06, 12.42, 8.31], "O51": [9.37, 10.76, 10.06], "O52": [0.77, 7.41, 5.57], "O53": [10.29, 9.56, 7.52], "O54": [0.75, -0.14, 9.64], "O55": [4.74, 2.51, 7.17], "O56": [2.75, 0.4, 7.08], "O57": [2.85, 7.63, 10.77], "O58": [10.05, 2.2, 6.11], "O59": [8.96, -0.02, 7.62], "O60": [8.43, 0.64, 2.88], "O61": [0.64, 10.4, 5.58], "O62": [9.88, 5.11, 6.14], "O63": [6.47, 9.71, 5.75], "O64": [8.68, 4.9, 3.2], "O65": [0.57, 1.38, 4.38], "O66": [9.73, 7.69, 9.58], "O67": [5.12, 4.34, 0.11], "O68": [0.5, 8.48, 9.04], "O69": [8.51, 1.71, 10.03], "O70": [-0.65, 9.48, 0.07], "O71": [7.18, 9.48, 8.64], "O72": [-0.2, 3.97, 2.82], "O73": [-0.09, 8.36, 3.09], "O74": [9.03, 10.28, 4.98], "O75": [2.38, 5.06, 10.33], "O76": [3.85, 6.52, 5.47], "O77": [6.32, 11.29, 10.86], "O78": [8.59, 5.75, 10.93], "O79": [9.68, 7.43, 4.75], "O80": [12.14, 5.31, 7.94], "O81": [10.36, 10.38, 2.35], "O82": [3.57, -0.82, 9.81], "O83": [5.65, 10.54, 3.06], "O84": [0.52, 2.46, 7.78], "O85": [4.5, 9.31, 7.7], "O86": [6.87, 8.73, 0.28], "O87": [2.62, 2.49, 5.44], "O88": [9.87, 3.48, 8.65], "O89": [2.58, 7.15, 7.83], "O90": [4.27, 9.59, 1.01], "O91": [10.33, 0.79, 12.39], "O92": [1.82, 11.26, 0.56], "O93": [6.94, 0.99, 5.46], "O94": [1.8, 10.71, 3.19], "O95": [10.45, 3.43, 11.41], "O96": [7.0, 3.92, 9.13], "O97": [7.82, 9.27, 2.79], "O98": [5.08, 6.91, 1.48], "O99": [4.06, 1.74, 0.41], "O100": [5.15, 4.68, 3.15], "O101": [6.73, 4.14, 6.11], "O102": [5.57, 7.63, 3.92], "O103": [2.45, 2.71, 2.51], "O104": [5.44, 2.16, 2.59], "O105": [2.64, 7.91, 2.95], "O106": [3.31, 2.07, 9.43], "O107": [3.05, 5.3, 1.53], "O108": [5.27, 6.45, 9.89], "O109": [12.99, 1.82, -0.18], "O110": [3.8, 12.15, 4.46], "Li111": [4.83, -0.04, 8.71]}}, "gap_in_hse06_ev": 5.18, "gap_in_r2scan_ev": 4.05, "levels": [{"charges": "+1/0", "above_valence_edge_in_hse06_ev": 4.3, "below_conduction_edge_in_hse06_ev": 0.89, "above_valence_edge_in_r2scan_ev": 3.46, "notes_on_hse06": ["Here a carrier lies mainly on the film's atoms beyond the defect's first neighbours at charge 0, in a trap that the film has anyway or that the defect made."]}], "states_in_hse06": [{"charge": "+1", "unpaired_electrons": 0, "lowest_of_the_charges_tried_at_fermi_levels": "below 4.30 eV", "formation_energy_in_r2scan_ev": -3.01, "correction_included_in_hse06_ev": 0.1, "bonds_of_the_added_Li": "O at 1.82, O at 1.88, O at 1.95, O at 2.19 Å", "unpaired_electrons_tried_in_either_method": [0], "starts": {"HSE06": 1, "r²SCAN": 7}, "largest_force_ev_per_angstrom": 0.04, "relaxed_positions_of_atoms_that_moved_over_0.15_angstrom": {"La21": [5.34, -0.22, 6.55], "La39": [5.99, 2.08, 10.76], "O50": [5.82, 12.29, 8.4], "O56": [2.95, 0.39, 7.1], "Li111": [4.3, 0.67, 8.8]}}, {"charge": "0", "unpaired_electrons": 1, "carriers": "some trapped elsewhere in the film", "lowest_of_the_charges_tried_at_fermi_levels": "above 4.30 eV", "formation_energy_in_r2scan_ev": 0.45, "bonds_of_the_added_Li": "O at 1.82, O at 1.88, O at 1.96, O at 2.14 Å", "atoms_with_most_spin": [{"atom": "La29", "spin": 0.26, "from_the_added_atom_angstrom": 9.0, "bonds": "O at 2.36, O at 2.54, O at 2.55, O at 2.60, O at 2.66, O at 2.71, O at 3.00, O at 3.06 Å"}, {"atom": "La38", "spin": 0.18, "from_the_added_atom_angstrom": 6.1, "bonds": "O at 2.37, O at 2.42, O at 2.44, O at 2.46, O at 2.57, O at 2.58 Å"}, {"atom": "Hf17", "spin": 0.14, "from_the_added_atom_angstrom": 7.9, "bonds": "O at 2.00, O at 2.04, O at 2.04, O at 2.05, O at 2.14 Å"}], "other_minima": [{"uncorrected_energy_over_this_in_hse06_ev": 0.32, "unpaired_electrons": 1}], "unpaired_electrons_tried_in_either_method": [1], "starts": {"HSE06": 3, "r²SCAN": 14}, "largest_force_ev_per_angstrom": 0.007, "relaxed_positions_of_atoms_that_moved_over_0.15_angstrom": {"La21": [5.35, -0.22, 6.56], "La24": [7.81, 5.93, 5.36], "La29": [11.05, 5.73, 3.66], "La38": [0.86, 4.6, 0.62], "La39": [5.97, 2.07, 10.75], "O42": [0.16, 6.5, 11.04], "O50": [5.81, 12.28, 8.41], "O56": [2.97, 0.39, 7.12], "O62": [9.77, 5.07, 6.35], "O72": [-0.21, 3.79, 2.81], "Li111": [4.28, 0.65, 8.8]}}]}